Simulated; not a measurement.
{"reaction": "BiH2(NEt2) → BiH3 + EtN=CHMe", "what": "β-Hydride elimination from NEt2 in (diethylamido)dihydridobismuth, in the gas", "ligands": {"NEt2": "diethylamido"}, "about": "Each species is calculated as one uncharged molecule in vacuum, in its lowest form found, whatever its form in a real solid, liquid or vapour. Molecules are chosen to fill series, and some have never been made.", "series": ["β-Hydride elimination from NEt2 in MH2(NEt2), in the gas", "β-Hydride elimination from X in BiH2X, in the gas"], "method": {"program": "The DFT code, in Gaussian basis sets, with all electrons and scalar relativity (X2C).", "structures": "Shapes, conformers and spins were searched with the learned potential OrbMol-v2. The lowest few of each spin were then relaxed in PBE0-D3(BJ), which also gave the harmonic vibrations. That used x2c-TZVPPall on C and H, and the energies' basis on other atoms.", "energies": "Single points on those structures, each with a search for lower electronic states, in x2c-TZVPPall (quadruple zeta from K on) with added diffuse functions, and with no counterpoise correction. Open shells are unrestricted, and so is a singlet where that lowers it. Each species has the spin that is lowest in ωB97M-V, which is the main method. ωB97M(2) is a double hybrid.", "CCSD(T)": "On restricted Hartree–Fock orbitals, in x2c-TZVPPall, plus MP2's change on going to x2c-QZVPPall with added diffuse functions. Hf to Hg instead have cc-pwCVTZ-PP and cc-pwCVQZ-PP, with core potentials. The valence is correlated, with any shells just under it, and the rest is frozen. It isn't extrapolated to a complete basis.", "thermal_terms": "An ideal gas at 1 bar, of rigid rotors with PBE0-D3(BJ)'s unscaled harmonic vibrations. The entropy of modes under about 100 cm⁻¹ is damped by Grimme's formula. Only one conformer counts, so entropies and free energies of floppy molecules are rough. All the methods share these terms, and the spin–orbit shift.", "charges_and_bond_orders": "Intrinsic charges and spin populations come from the DFT code's own form of intrinsic atomic orbitals, and bond orders are Wiberg–Mayer indices in similar orbitals.", "spin_orbit_coupling": "Its shift is that of self-consistent two-component PBE0, in a triple-zeta basis with spin–orbit core potentials on heavy atoms. A light degenerate radical has its first-order lowering instead, and a free F, Cl or Br atom has its hydride's shift plus that lowering (an atom's from the DFT code's built-in PBE atom)."}, "check_against_measurements": "This kind of step is unchecked, as the check had no such case. On 16 measured enthalpies of reductive elimination (of H2, CH4, SiH4 or a halogen, mostly from groups 13 and 14), ωB97M-V is off by a mean of 11 kJ/mol (3.7%), and passes the marks that were set beforehand.", "check_of_the_search": "Of 139 random reactions that were searched again, with 2.5 times the effort and other random starts, 0 of 263 species and 2 of 32 saddles came out over 4 kJ/mol lower. The largest fall in a barrier was 41 kJ/mol (13%). The reaction enthalpies moved by a mean of 0.1 kJ/mol (0.04%). That leaves out 1 whose repeat hadn't ended.", "products_less_reactants": {"enthalpy_at_298_K_kJ_per_mol": {"ωB97M-V": 39.0, "PBE0-D3(BJ)": 46.5, "r²SCAN-D4": 41.2, "ωB97M(2)": 44.6, "CCSD(T)": 43.4}, "agreement": "The 5 values agree on its sign. They span 7 kJ/mol, or 19% of ωB97M-V's.", "its_parts_kJ_per_mol": {"ωB97M-V electronic energy": 58.2, "spin–orbit shift": -0.6, "PBE0-D3(BJ) zero-point energy": -21.9, "heating to 298 K": 3.3}, "PBE0-D3(BJ)_entropy_at_298_K_J_per_mol_K": 164, "ωB97M-V_Gibbs_energy_at_1_bar_kJ_per_mol": {"298 K": -10, "500 K": -44, "700 K": -77}, "D3(BJ)_dispersion's_part_of_PBE0's_value_kJ_per_mol": 17.1}, "barrier": {"path": "One step, in the reactant's spin, in which a hydrogen moves from the ligand's β carbon to the centre, through a four-membered ring. No other mechanism was searched, and one may be faster.", "search": "It's the lowest found in 24 tries with the learned potential OrbMol-v2, refined in PBE0-D3(BJ). It was followed downhill to both sides in PBE0-D3(BJ) too.", "check_against_measurements": "This reaction counts as unchecked, as the check had too few cases like it. A check on 9 measured activation energies (of β-hydride elimination from alkyls of B, Al and Ga, and of the decay of SiH4, Si2H6 and GeH4) missed its marks, as only 5 gave a saddle in PBE0. With ωB97M-V added for such saddles, 9 of the same cases give one, and ωB97M-V is off by a mean of 10 kJ/mol (6.3%), and most on Si2H6, whose saddle lies under its products. Its changes between like molecules are 83% off, and too few are clear for a verdict.", "from_the_separate_reactants_to_the_saddle_without_tunnelling": {"enthalpy_at_298_K_kJ_per_mol": {"ωB97M-V": 244.4, "PBE0-D3(BJ)": 235.4, "r²SCAN-D4": 225.2, "ωB97M(2)": 250.1, "CCSD(T)": 248.4}, "agreement": "The 5 values agree on its sign. They span 25 kJ/mol, or 10% of ωB97M-V's.", "its_parts_kJ_per_mol": {"ωB97M-V electronic energy": 264.7, "spin–orbit shift": 0.7, "PBE0-D3(BJ) zero-point energy": -21.0, "heating to 298 K": 0.0}, "PBE0-D3(BJ)_entropy_at_298_K_J_per_mol_K": -1, "ωB97M-V_Gibbs_energy_at_1_bar_kJ_per_mol": {"298 K": 245, "500 K": 244, "700 K": 243}, "D3(BJ)_dispersion's_part_of_PBE0's_value_kJ_per_mol": 0.4}, "saddle_in_PBE0-D3(BJ)": {"imaginary_wavenumber_cm⁻¹": 837, "breaking": [{"bond": "C–H", "length_Å": 2.004, "order": 0.2}, {"bond": "Bi–N", "length_Å": 2.289, "order": 0.52}], "forming": [{"bond": "Bi–H", "length_Å": 2.207, "order": 0.4}], "moving_hydrogen's_intrinsic_charge_e": -0.37, "centre's_intrinsic_charge_e": 0.62, "atoms_Å": "Bi 0.000 0.000 0.000; H 1.037 -1.298 -0.654; H 1.559 0.832 0.679; C 1.650 -1.305 4.006; C 1.354 -1.501 2.529; N 0.118 -0.879 2.110; C -1.046 -1.437 2.274; C -1.337 -2.654 3.072; H 0.890 -1.769 4.636; H 1.685 -0.241 4.244; H 2.615 -1.747 4.260; H 1.345 -2.569 2.273; H 2.152 -1.038 1.944; H -1.913 -0.845 2.015; H -1.363 -1.707 0.314; H -2.191 -3.166 2.628; H -0.494 -3.339 3.127; H -1.617 -2.363 4.090"}}, "rates": {"method": "Transition-state theory for this one path, with no tunnelling or recrossing. It's capped where the step or its reverse would outrun the collisions of hard spheres 5 Å across. It's the forward rate alone, in the high-pressure limit, so a small molecule at a reactor's pressure can be far slower, and a surface far faster. The rates aren't checked against measurements, and an error of 10 kJ/mol changes one 8-fold at 300 °C. The methods share their entropies, whose error can be tenfold too, and isn't in the spread.", "200 °C": {"log10_of_the_rate_per_s": {"ωB97M-V": -14.0, "PBE0-D3(BJ)": -13.0, "r²SCAN-D4": -11.8, "ωB97M(2)": -14.6, "CCSD(T)": -14.4}, "spread_across_methods_in_powers_of_ten": 2.7, "in_ωB97M-V": {"set_by": "the saddle", "ΔH_kJ_per_mol": 245, "log10_of_the_prefactor_of_exp(−ΔH/RT)_per_s": 13.1}}, "300 °C": {"log10_of_the_rate_per_s": {"ωB97M-V": -9.1, "PBE0-D3(BJ)": -8.3, "r²SCAN-D4": -7.4, "ωB97M(2)": -9.7, "CCSD(T)": -9.5}, "spread_across_methods_in_powers_of_ten": 2.3, "in_ωB97M-V": {"set_by": "the saddle", "ΔH_kJ_per_mol": 245, "log10_of_the_prefactor_of_exp(−ΔH/RT)_per_s": 13.2}}, "400 °C": {"log10_of_the_rate_per_s": {"ωB97M-V": -5.7, "PBE0-D3(BJ)": -5.0, "r²SCAN-D4": -4.2, "ωB97M(2)": -6.2, "CCSD(T)": -6.0}, "spread_across_methods_in_powers_of_ten": 1.9, "in_ωB97M-V": {"set_by": "the saddle", "ΔH_kJ_per_mol": 246, "log10_of_the_prefactor_of_exp(−ΔH/RT)_per_s": 13.3}}}, "species": [{"species": "BiH2(NEt2)", "name": "(diethylamido)dihydridobismuth", "formula": "C4H12BiN", "spin": "singlet", "starts_relaxed": {"by the learned potential": 32, "by DFT, until clearly higher": 3}, "in_PBE0-D3(BJ)": {"bonds_to_the_centre": [{"ligand": "H", "count": 1, "distances_Å": {"Bi–H": 1.808}, "bond_order": 0.93, "relaxed_force_constant_N_per_m": 178, "ligand's_intrinsic_charge_e": -0.14}, {"ligand": "H", "count": 1, "distances_Å": {"Bi–H": 1.789}, "bond_order": 0.97, "relaxed_force_constant_N_per_m": 194, "ligand's_intrinsic_charge_e": -0.11}, {"ligand": "NEt2", "count": 1, "distances_Å": {"Bi–N": 2.14}, "bond_order": 0.87, "relaxed_force_constant_N_per_m": 212, "ligand's_intrinsic_charge_e": -0.32}], "angles_degrees": {"H–Bi–H": [89], "H–Bi–N": [91, 97]}, "centre's_charge_e": {"intrinsic": 0.57, "Bader": 1.06}, "dipole_moment_D": 0.89, "highest_filled_level_eV": -6.04, "orbital_gap_eV": 5.35, "zero_point_energy_kJ_per_mol": 396.6, "entropy_at_298_K_J_per_mol_K": 408, "strongest_harmonic_infrared_bands_[cm⁻¹,km/mol]": [[1220, 60], [1747, 256], [1817, 237], [2951, 50], [3125, 80]], "atoms_Å": "Bi 0.000 0.000 0.000; H 0.834 -1.598 -0.147; H 1.600 0.797 0.077; C 0.950 -0.181 4.336; C 0.987 -0.498 2.850; N -0.170 0.011 2.134; C -1.455 -0.482 2.601; C -1.660 -1.991 2.557; H 0.158 -0.723 4.855; H 0.794 0.888 4.496; H 1.897 -0.465 4.799; H 1.125 -1.584 2.716; H 1.872 -0.029 2.413; H -1.609 -0.131 3.629; H -2.236 0.005 2.009; H -2.662 -2.252 2.905; H -1.547 -2.378 1.540; H -0.943 -2.515 3.191"}}, {"species": "BiH3", "name": "bismuth trihydride", "formula": "H3Bi", "spin": "singlet", "starts_relaxed": {"by the learned potential": 16, "by DFT, until clearly higher": 3}, "in_PBE0-D3(BJ)": {"bonds_to_the_centre": [{"ligand": "H", "count": 3, "distances_Å": {"Bi–H": 1.785}, "bond_order": 0.99, "relaxed_force_constant_N_per_m": 199, "ligand's_intrinsic_charge_e": -0.1}], "angles_degrees": {"H–Bi–H": [90]}, "centre's_charge_e": {"intrinsic": 0.28, "Bader": 0.84}, "dipole_moment_D": 1.04, "highest_filled_level_eV": -7.7, "orbital_gap_eV": 7.14, "zero_point_energy_kJ_per_mol": 46.7, "entropy_at_298_K_J_per_mol_K": 241, "strongest_harmonic_infrared_bands_[cm⁻¹,km/mol]": [[755, 44], [775, 25], [1829, 207], [1839, 478]], "atoms_Å": "Bi 0.000 0.000 0.000; H 1.540 -0.833 -0.344; H 0.886 1.495 0.410; H 0.079 -0.530 1.702"}}, {"species": "EtN=CHMe", "name": "N-ethylethanimine", "formula": "C4H9N", "smiles": "CC=NCC", "spin": "singlet"}], "run_times": ["search over shapes, conformers and spins, with the learned potential OrbMol-v2, 3 runs (4 to 18 atoms): 15 to 108 s each on 4 vCPUs (AMD EPYC).", "PBE0-D3(BJ) relaxations and vibrations, in the DFT code (18 atoms): 390 s on 8 vCPUs (AMD EPYC).", "single points in four functionals, with PBE0's charges and bond orders, in the DFT code, 2 runs (18 atoms): 150 to 159 s each on 8 vCPUs (AMD EPYC).", "PBE0-D3(BJ) relaxations and vibrations, in the DFT code, 2 runs (4 to 14 atoms): 23 to 51 s each on 4 vCPUs (AMD EPYC).", "single points in four functionals, with PBE0's charges and bond orders, in the DFT code, 2 runs (4 to 14 atoms): 17 to 47 s each on 4 vCPUs (AMD EPYC).", "PBE0 single points without and with spin–orbit coupling, in the DFT code, 2 runs (18 atoms): 13 to 14 s each on 8 vCPUs (AMD EPYC).", "CCSD(T) in a triple-zeta basis, and MP2 in a quadruple-zeta one, in the DFT code, 3 runs (14 to 18 atoms): 19 to 269 s each on 16 vCPUs (AMD EPYC).", "PBE0 single points without and with spin–orbit coupling, in the DFT code, 2 runs (4 to 14 atoms): 3 to 5 s each on 4 vCPUs (AMD EPYC).", "CCSD(T) in a triple-zeta basis, and MP2 in a quadruple-zeta one, in the DFT code (4 atoms): 10 s on 8 vCPUs (AMD EPYC).", "search for the saddle point, with the learned potential OrbMol-v2 (18 atoms): 434 s on 4 vCPUs (AMD EPYC).", "PBE0-D3(BJ) saddle search and vibrations, in the DFT code (18 atoms): 529 s on 8 vCPUs (AMD EPYC)."]}